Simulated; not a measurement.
{"formula": "Sc3In", "space_group": "P6_3/mmc", "property": "sound speeds, the Debye temperature, and rough estimates of the thermal conductivity", "method": {"name": "Christoffel's equation for sound, starting from the crystal as relaxed in r²SCAN", "program": "VASP 6.6.1", "run_in": "r²SCAN", "by_quantity": ["Debye temperature, longitudinal speed of sound, transverse speed of sound: r²SCAN, from the elastic constants"], "in_general": "The elastic constants, from strained cells in the ground state's own method, give the speeds and the Debye temperature. Cahill's model gives the conductivity of a glass, and Slack's formula a rough one for the crystal, with no scattering calculated and the anharmonicity guessed from Poisson's ratio. In our test on 51 measured crystals, with r²SCAN's elastic constants, Slack's was typically off by a factor of 2.6, either way. The ground state's own program gives the stresses. Our own scripts fit the elastic constants to them, and apply the published formulas."}, "structure": {"cell": {"a": 6.402, "c": 5.217}, "sites": [["Sc", "6h", 0.8307, 0.6614, 0.25], ["In", "2c", "1/3", "2/3", 0.25]], "relaxed_in": "r²SCAN", "starting_structure": "a measured one from the Crystallography Open Database"}, "values": {"longitudinal_sound_speed_of_a_polycrystal_in_km/s": 5.27, "shear_sound_speed_of_a_polycrystal_in_km/s": 3.09, "Debye_mean_of_the_sound_speeds_in_km/s": 3.42, "highest_sound_speed_in_any_direction_in_km/s": 5.46, "lowest_sound_speed_in_any_direction_in_km/s": 2.87, "acoustic_impedance_of_a_polycrystal_in_MRayl": 23.6, "Debye_temperature_from_the_elastic_constants_in_K": 357, "least_lattice_thermal_conductivity_at_300_K_by_Cahill's_model_in_W/(m_K)": 0.72, "lattice_thermal_conductivity_at_300_K_by_Slack's_formula_in_W/(m_K)": null}, "notes_on_the_results": {"notes": ["Sound, from the elastic constants by VASP's r²SCAN: in a polycrystal 5.27 km/s lengthwise and 3.09 in shear, from a bulk modulus of 67.3 GPa, a shear modulus of 42.8 GPa and a density of 4.48 g/cm³. Its acoustic impedance is 23.6 MRayl.", "The three waves' speeds in km/s are 5.18, 3.21 and 2.87 along a; 5.46, 3.21 and 3.21 along c. Over all directions they range from 2.87 to 5.46.", "Debye temperature: 357 K, from a mean speed of 3.42 km/s, which is over the single crystal's directions and weights the slowest waves most.", "Cahill's model gives 0.72 W/(m K) at 300 K for the conductivity that its lattice would have as a glass, which is roughly the least that it could have.", "In r²SCAN it is a metal, whose electrons carry and scatter heat, so Slack's estimate is left out."]}, "run_times": {"this_calculation": ["The learned potential PET-OMat, finite-difference Hessian to precondition DFT's relaxation, 5 runs (8 atoms): 8 to 9 s each on 4 vCPUs (Intel Xeon), summing to 42 s.", "VASP, r²SCAN relaxation in a fixed cell for the elastic constants, 5 runs (8 atoms, 1,573 k-points, spin-polarised): from 14 min (2 steps) to 2.5 h (3 steps) on 32 vCPUs (AMD EPYC), summing to 5.3 h.", "Together these used 169 vCPU-hours."]}}